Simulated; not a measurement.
{"formula": "LaAgZnAs2", "space_group": "P3m1", "property": "phonon spectrum", "method": {"name": "harmonic phonons by finite displacements in r²SCAN", "program": "Our DFT code for the forces and phonopy 4.13 for the interpolation, with our own scripts for the force constants and sums", "known_error": "In our tests of r²SCAN, 11 of 136 crystals with a measured structure had an imaginary mode, and in 7 crystals whose lowest mode was at 20i to 73i cm⁻¹, VASP's lay within 9 cm⁻¹ of it."}, "notes": ["The LO–TO splitting is from Born charges and ε∞ found by perturbation theory in our DFT code with r²SCAN.", "The optical frequencies at Γ are without the shift of the longitudinal modes.", "The zone's boundary is listed only where a wave doubles the cell.", "The dispersion's lines are in the reciprocal axes of the conventional cell, and run from Γ up to the wave that doubles the primitive cell. A point with * is interpolated, which is least sure for the lowest branches, and can make a real mode imaginary. At ζ = 0 the longitudinal modes have their shift for that direction. On a superlattice under 10 Å across, a low mode with * can be off by half or more, as one was in our test of HfVGe. Here the interpolation may well make the lowest modes too soft.", "A negative frequency is an imaginary one."], "caution": "Some of these results are doubtful; see the notes after them.", "values": {"has_imaginary_modes": null, "highest_frequency_cm-1": 204, "optical_frequencies_at_gamma_cm-1": [56, 56, 92, 93, 93, 143, 143, 147, 154, 183, 183, 187], "highest_longitudinal_frequency_at_gamma_cm-1": 201, "frequencies_at_zone_boundary_cm-1": {"A": [-4, -4, 61, 61, 79, 96, 96, 100, 116, 144, 144, 183, 183, 189, 204], "M": [58, 67, 75, 76, 90, 97, 97, 113, 144, 144, 164, 169, 182, 192, 203], "L": [58, 59, 74, 77, 91, 93, 99, 112, 145, 149, 161, 166, 177, 193, 202]}, "dispersion_cm-1": {"(ζ, 0, 0)": {"ζ = 0": [0, 0, 0, 56, 56, 92, 93, 94, 143, 147, 154, 168, 183, 187, 201], "ζ = 1/8*": [20, 27, 47, 59, 65, 93, 93, 96, 143, 145, 151, 169, 184, 186, 201], "ζ = 1/4*": [42, 46, 68, 69, 87, 92, 96, 106, 135, 144, 154, 171, 184, 188, 202], "ζ = 3/8*": [55, 60, 72, 74, 92, 95, 99, 117, 134, 144, 160, 170, 183, 191, 203], "ζ = 1/2": [58, 67, 75, 76, 90, 97, 97, 113, 144, 144, 164, 169, 182, 192, 203]}, "(ζ, ζ, 0)": {"ζ = 0": [0, 0, 0, 56, 56, 92, 93, 94, 143, 147, 154, 168, 183, 187, 201], "ζ = 1/6*": [47, 54, 70, 74, 90, 90, 98, 113, 129, 146, 157, 169, 183, 189, 202], "ζ = 1/4*": [61, 66, 71, 86, 90, 96, 98, 121, 133, 151, 162, 168, 180, 191, 203], "ζ = 1/3*": [67, 68, 75, 84, 89, 97, 103, 130, 130, 155, 157, 174, 175, 192, 204], "ζ = 1/2": [58, 67, 75, 76, 90, 97, 97, 113, 144, 144, 164, 169, 182, 192, 203]}, "(0, 0, ζ)": {"ζ = 0": [0, 0, 0, 56, 56, 93, 93, 93, 143, 143, 154, 183, 183, 187, 197], "ζ = 1/8*": [-2, -2, 26, 57, 57, 93, 94, 94, 143, 143, 150, 183, 183, 187, 198], "ζ = 1/4*": [-4, -4, 51, 59, 59, 93, 94, 94, 140, 144, 144, 183, 183, 188, 201], "ζ = 1/3": [1, 1, 60, 60, 65, 95, 95, 95, 131, 144, 144, 183, 183, 189, 203], "ζ = 3/8*": [-4, -4, 61, 61, 70, 95, 95, 96, 126, 144, 144, 183, 183, 189, 203], "ζ = 1/2": [-4, -4, 61, 61, 79, 96, 96, 100, 116, 144, 144, 183, 183, 189, 204]}}, "density_of_states": {"bin_width_cm-1": 20, "percent_of_modes": [0, 1, 7, 17, 21, 7, 6, 13, 11, 12, 6], "percent_imaginary": "<0.1"}, "mean_frequency_cm-1": null, "zero_point_energy_meV_per_atom": null, "vibrational_entropy_J_per_K_mol_atoms": null, "isochoric_heat_capacity_J_per_K_mol_atoms": null}, "structure": {"cell": {"a": 4.334, "c": 7.013}, "sites": [["La", "1a", 0, 0, 0], ["Ag", "1b", "1/3", "2/3", 0.3516], ["Zn", "1c", "2/3", "1/3", 0.6082], ["As", "1b", "1/3", "2/3", 0.7359], ["As", "1c", "2/3", "1/3", 0.2401]], "relaxed_in": "r²SCAN", "starting_structure": "a calculated one from the Materials Project"}, "ground_state": {"method": "r²SCAN", "program": "our DFT code", "energy_above_hull_meV_per_atom": 23, "magnetic_order": "none"}, "notes_on_the_results": {"notes": ["The force constants are from frozen waves at 4 distinct wavevectors, on a superlattice that is at least 8 Å across. One more wave was calculated, where the interpolation was imaginary.", "It isn't settled whether any mode is imaginary. The lowest calculated mode is 4i cm⁻¹ at A. That mode's stiffness is within the calculation's noise of zero. It has 34% of its kinetic energy on As, 33% on Ag and 25% on La, and moves the atoms mostly perpendicular to c. Ag moves furthest.", "The sums over the modes don't count as values, since they need every mode to be real, which is in doubt. With every imaginary mode taken as a real one of the same size, the sums over the zone give a mean frequency of 122 cm⁻¹, a zero-point energy of 22.7 meV per atom, and at 298 K an entropy of 41.0 and a heat capacity of 24.1 J/(K·mol of atoms).", "The remaining notes are on the crystal's structure and ground state.", "At its size, the gap in r²SCAN is typically 20 to 40% too narrow, by our tests, and can be under half the real one."]}, "run_times": {"this_property": ["Our DFT code, r²SCAN single point, 12 runs (5 atoms): from 20 s (600 k-points) to 81 s (576 k-points) on 4 vCPUs (AMD EPYC), summing to 12 min.", "Our DFT code, r²SCAN single point, 35 runs: from 30 s (10 atoms, 288 k-points) to 52 s (15 atoms, 200 k-points) on 16 vCPUs (AMD EPYC), summing to 23 min.", "Our DFT code, r²SCAN DFPT permittivity and Born charges with their ground state (5 atoms, 450 k-points, 1,125-point k-mesh for the density and further k-points of its own for the field's response): 47 s on 16 vCPUs (AMD EPYC).", "phonopy, phonon spectrum and thermal properties from given force constants (5 atoms): 2 s on 4 vCPUs (AMD EPYC).", "phonopy, phonon density of states from given force constants (5 atoms): 1 s on 4 vCPUs (AMD EPYC).", "phonopy, phonon dispersion from given force constants (5 atoms): 2 s on 4 vCPUs (AMD EPYC).", "Together these used 7.2 vCPU-hours."]}}